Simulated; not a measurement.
{"formula": "Mg11Pd4Au9", "space_group": "Cmmm", "property": "Mössbauer parameters", "of": {"nucleus": "197Au"}, "method": {"name": "r²SCAN", "program": "dft", "known_error": "Those of linear gold(I) were 11 to 38% too small, and those of square-planar gold(III) up to 1.9 mm/s off, most of all where the measured one is near zero."}, "notes": ["Spin–orbit coupling is left out, which can move the gradients at and beside Au. In our tests it moved some heavy elements' by next to nothing, and Bi's in Bi₂Se₃ by over half.", "The line was fitted to shifts from −1.47 to +2.45 mm/s, so one outside that range may be further off."], "values": {"sites": {"Au1": {"isomer_shift_mm_per_s": null, "quadrupole_splitting_mm_per_s": 1.79, "Vzz_1e21_V_per_m2": 16.3, "asymmetry": 0.46, "Vzz_axis": "along c"}, "Au2": {"isomer_shift_mm_per_s": null, "quadrupole_splitting_mm_per_s": -0.85, "Vzz_1e21_V_per_m2": -8.05, "asymmetry": 0.04, "Vzz_axis": "at 37° to its shortest bond (to Mg)"}, "Au3": {"isomer_shift_mm_per_s": null, "quadrupole_splitting_mm_per_s": -1.19, "Vzz_1e21_V_per_m2": -10.7, "asymmetry": 0.55, "Vzz_axis": "along a (along its bonds to Au and Pd)"}}}, "structure": {"cell": {"a": 13.529, "b": 19.173, "c": 3.17}, "sites": [["Mg", "2a", 0, 0, 0], ["Mg", "4g", 0.2352, 0, 0], ["Mg", "4i", 0, 0.1807, 0], ["Mg", "4i", 0, 0.3742, 0], ["Mg", "8p", 0.2355, 0.1725, 0], ["Pd", "8q", 0.1621, 0.4159, 0.5], ["Au", "2c", 0.5, 0, 0.5], ["Au", "8q", 0.113, 0.2704, 0.5], ["Au", "8q", 0.1144, 0.0895, 0.5]], "relaxed_in": "r²SCAN", "starting_structure": "a calculated one from the Alexandria database"}, "ground_state": {"method": "r²SCAN", "program": "dft", "energy_above_hull_meV_per_atom": 43, "magnetic_order": "none"}, "notes_on_the_results": {"notes": ["The parameters are for atoms at rest. Velocities are for the γ ray of 77.3 keV. The splitting has the sign of eQVzz, for the ground level's tabulated quadrupole moment Q of +547 mb (Stone, IAEA, INDC(NDS)-0833, 2021). A site's number counts its element's sites in the structure's order.", "At Au1 the isomer shift comes out as +3.05 mm/s.", "At Au2 the isomer shift comes out as +4.04 mm/s.", "At Au3 the isomer shift comes out as +4.39 mm/s.", "By Löwdin's projections in the DFT code, Au1's d orbitals hold 9.80 electrons, and dxy + dx²−y² − (dxz + dyz)/2 − dz² is −0.05, with z along the axis of Vzz; Au2's d orbitals hold 9.82 electrons, and dxy + dx²−y² − (dxz + dyz)/2 − dz² is +0.01, with z along the axis of Vzz; Au3's d orbitals hold 9.82 electrons, and dxy + dx²−y² − (dxz + dyz)/2 − dz² is +0.01, with z along the axis of Vzz. These counts move charge from anions to cations, so they compare only between sites with like neighbours, and to about 0.03 electron. A positive imbalance makes Vzz more positive, but uneven p orbitals, which aren't counted, often outweigh it.", "The isomer shift is against a source in Pt, from the density at the nucleus by a straight line that is fitted to the measured shifts of 12 sites. It misses those by nearly a fifth of their range, so the shift isn't given as a value."]}, "run_times": {"this_property": ["r²SCAN single point with electric field gradients (24 atoms, 480 k-points): 38 s on 16 vCPUs (AMD EPYC).", "r²SCAN single point with electric field gradients on a coarser k-mesh as a check (24 atoms, 240 k-points): 3.6 min on 4 vCPUs (Intel Xeon).", "r²SCAN single point (24 atoms, 240 k-points): 46 s on 16 vCPUs (Intel Xeon).", "Together these used 37 vCPU-minutes."]}}